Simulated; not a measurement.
{"formula": "Mg2InSbN4", "space_group": "Pmn2_1", "property": "dielectric response", "method": {"name": "r²SCAN perturbation theory, at 0 K", "program": "dft", "known_error": "In our tests against measurements, in r²SCAN, electronic permittivities of main-group and closed-shell compounds were typically 4% too high (65 crystals), and static ones under 20 were 4% off (85, mostly measured at room temperature)."}, "notes": ["The indices and the reflectance, at normal incidence, hold well below the gap and above the vibrations, and the polarisability is by Clausius and Mossotti's relation. A single permittivity is a mean over directions, and the single index and the reflectance follow from the mean electronic permittivity. The principal indices are listed lowest first, and the birefringence is their spread.", "Tensors have x along a and y in the plane of a and b, and a Born tensor is that of the atom at its site's listed position, with a row for each direction of the field. An element's sites are numbered in the structure's order.", "The listed frequencies are harmonic, at Γ and transverse, with each degenerate set given once. Stability away from Γ wasn't calculated.", "The static permittivity is for a cell that keeps its shape, so it leaves out any part from a piezoelectric strain.", "The values leave out spin–orbit coupling.", "The remaining notes are on the crystal's structure and ground state.", "The gap in r²SCAN is typically 20 to 30% too narrow, by our tests."], "caution": "Some of these results are doubtful; see the notes after them.", "values": {"static_permittivity": 9.51, "electronic_permittivity": 5.46, "ionic_permittivity": 4.04, "refractive_index": 2.34, "principal_refractive_indices": [2.257, 2.368, 2.384], "birefringence": 0.127, "reflectance_below_the_gap": 0.161, "electronic_polarisability_Å3_per_formula_unit": 15.9, "static_permittivity_tensor": [[9.77, 0, 0], [0, 8.37, 0], [0, 0, 10.4]], "electronic_permittivity_tensor": [[5.68, 0, 0], [0, 5.09, 0], [0, 0, 5.61]], "born_charges_e": [{"site": "Mg", "mean": 1.93, "tensor": [[1.66, 0.09, -0.1], [-0.05, 2.18, -0.12], [0.11, 0.28, 1.95]]}, {"site": "In", "mean": 2.87, "tensor": [[3.27, 0, 0], [0, 2.3, -0.13], [0, 0.5, 3.06]]}, {"site": "Sb", "mean": 3.3, "tensor": [[3.73, 0, 0], [0, 2.67, 0.18], [0, -0.59, 3.5]]}, {"site": "N1", "mean": -2.45, "tensor": [[-2.1, 0, 0], [0, -2.5, 0.22], [0, 0.33, -2.76]]}, {"site": "N2", "mean": -2.44, "tensor": [[-2.08, 0, 0], [0, -2.19, -0.22], [0, -0.1, -3.06]]}, {"site": "N3", "mean": -2.57, "tensor": [[-3.07, -0.22, -0.16], [-0.04, -2.32, -0.16], [-0.1, 0.02, -2.31]]}], "infrared_active_frequencies_cm-1": [117, 121, 137, 165, 175, 181, 183, 226, 266, 281, 320, 326, 348, 348, 355, 361, 469, 469, 473, 487, 495, 505, 509, 517, 517, 534, 551, 558, 641, 652, 659, 662, 676, 685, 708], "permittivity_that_each_adds": [0.0, 0.0, 0.0, 0.01, 0.01, 0.11, 0.14, 0.02, 0.02, 0.01, 0.03, 0.02, 0.0, 0.06, 0.02, 0.0, 0.04, 0.04, 1.1, 0.09, 0.11, 0.65, 0.57, 0.0, 0.26, 0.04, 0.02, 0.0, 0.33, 0.0, 0.04, 0.18, 0.09, 0.01, 0.02], "other_optical_frequencies_cm-1": [90, 178, 209, 240, 310, 465, 481, 505, 560, 646], "highest_polar_longitudinal_frequency_cm-1": 736}, "structure": {"cell": {"a": 6.831, "b": 5.943, "c": 5.486}, "sites": [["Mg", "4b", 0.2492, 0.167, 0], ["In", "2a", 0, 0.3351, 0.4989], ["Sb", "2a", 0, 0.6701, 0.9952], ["N", "2a", 0, 0.349, 0.1022], ["N", "2a", 0, 0.6779, 0.632], ["N", "4b", 0.2355, 0.8337, 0.1177]], "relaxed_in": "r²SCAN", "starting_structure": "a calculated one from the Alexandria database"}, "ground_state": {"method": "r²SCAN", "program": "dft", "energy_above_hull_meV_per_atom": 7, "magnetic_order": "none"}, "notes_on_the_results": {"notes": ["The k-mesh may be coarse for the vibrations. It wasn't refined further, since a small error in their forces would change the static permittivity by under 4%.", "Of the 4.04 that the ions add to the mean permittivity, 1.10 comes from the vibration at 473 cm⁻¹ (kinetic energy 73% N and 24% Mg), 0.65 from that at 505 cm⁻¹ (79% N and 18% Mg) and 0.57 from that at 509 cm⁻¹ (82% N and 15% Mg). The lowest vibration that adds 0.1 or more is at 181 cm⁻¹ (61% In and 28% Sb), and adds 0.11. The polar vibrations' mean frequency, weighted by what each adds and taken over inverse squares, is 417 cm⁻¹. That leaves out those under 181 cm⁻¹, which together add only 0.03.", "The lowest optical vibration's kinetic energy is 56% In and 35% Sb, and the highest one's 94% N."]}, "run_times": {"this_property": ["r²SCAN DFPT Γ-point phonons, permittivity and Born charges with their ground state (16 atoms, 72 k-points, 336-point k-mesh for the density and further k-points of its own for the field's response): 2.9 min on 16 vCPUs (AMD EPYC)."]}}